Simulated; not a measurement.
{"series": "Core levels after a step on several surfaces: SiHMe₃ dissociates at its bond to H", "what_changes": "the surface", "about": "These values are gathered from the members' own records, and the series may have further members that aren't given here. A pair of members is compared in the methods that have both. The methods disagree on it if two put it in opposite orders, each by more than any stated margin, and it's otherwise too close to tell if one is within that margin. Signs are counted likewise. A percentage is null where the mean size is within the margin. Agreement between methods doesn't show that they're right.", "quantities": [{"quantity": "Si 2p3/2 binding energy from the Fermi level, in eV", "methods_and_checks": ["Plane-wave PAW DFT in VASP 6.6.1, as the difference of total energies with and without a core hole, corrected on a surface for the hole's periodic images. Each functional takes the same structure, which r²SCAN+rVV10 in our DFT code relaxed, mostly from a learned potential's proposal. Each element's binding energies are tied to one measured line, so the functionals' agreement on their size shows little, and it's their changes between members that test them. The runs have a frozen core, and on our test molecules r²SCAN's 2p shifts of Al, Si, P and S were on average 6 to 7% larger than all-electron PySCF's, by up to 0.6 eV, and some metals' were off by as large a share or more. A small shift whose initial- and final-state parts nearly cancel can be off by a larger one. A member with unlike atoms of an element gives the sort that its note names. Unless the quantity names an element, that atom can be of another element from one member to the next, as the one that binds comes first. Outside metals each face has its own zero, its vacuum level, so a change of binding energy between faces includes that of their potentials, and spectra wouldn't show it as it stands. Members can differ in their site and coverage, and their own records have the known errors."], "members": [{"member": "bare Al(111)", "note": "2p3/2 of Si in C3H9Si, bonded to 3 C, and to Al of the surface; its sort is unchecked against measurements", "r²SCAN": 99.32, "RPBE": 99.37, "PBEsol": 99.45}, {"member": "bare Co(0001)", "note": "2p3/2 of Si in C3H9Si, bonded to 3 C, and to 3 Co of the surface; its sort is unchecked against measurements", "r²SCAN": 99.44, "RPBE": 99.5, "PBEsol": 99.52}, {"member": "bare Cu(111)", "note": "2p3/2 of Si in C3H9Si, bonded to 3 C, and to 3 Cu of the surface; its sort is unchecked against measurements", "r²SCAN": 99.51, "RPBE": 99.58, "PBEsol": 99.6}, {"member": "bare Ir(111)", "note": "2p3/2 of Si in C3H9Si, bonded to 3 C, and to Ir of the surface; its sort is unchecked against measurements", "r²SCAN": 98.8, "RPBE": 98.89, "PBEsol": 98.89}, {"member": "bare Mo(110)", "note": "2p3/2 of Si in C3H9Si, bonded to 3 C, and to 3 Mo of the surface; its sort is unchecked against measurements", "r²SCAN": 99.79, "RPBE": 99.84, "PBEsol": 99.87}, {"member": "bare Pt(111)", "note": "2p3/2 of Si in C3H9Si, bonded to 3 C, and to Pt of the surface; its own record has a doubt; its sort is unchecked against measurements", "r²SCAN": 98.99, "RPBE": 99.06, "PBEsol": 99.05}, {"member": "bare Ta(110)", "note": "2p3/2 of Si in C3H9Si, bonded to 3 C, and to 3 Ta of the surface; its sort is unchecked against measurements", "r²SCAN": 99.79, "RPBE": 99.85, "PBEsol": 99.88}], "agreement": {"margin": 0.1, "all methods": {"on_each_member's_sign": {"agree": 7, "disagree": 0}, "on_each_pair's_order": {"agree": 18, "disagree": 0, "too_close_to_tell": 3}}, "RPBE against r²SCAN": {"on_each_member's_sign": {"agree": 7, "disagree": 0}, "on_each_pair's_order": {"agree": 19, "disagree": 0, "too_close_to_tell": 2}, "mean_difference": 0.0643, "mean_absolute_difference_as_percent_of_the_mean_size": 0.1, "mean_absolute_difference_in_changes_between_members_as_percent_of_their_mean_size": 3.6}, "PBEsol against r²SCAN": {"on_each_member's_sign": {"agree": 7, "disagree": 0}, "on_each_pair's_order": {"agree": 18, "disagree": 0, "too_close_to_tell": 3}, "mean_difference": 0.0886, "mean_absolute_difference_as_percent_of_the_mean_size": 0.1, "mean_absolute_difference_in_changes_between_members_as_percent_of_their_mean_size": 5.0}}}, {"quantity": "C 1s binding energy from the Fermi level, in eV", "methods_and_checks": ["Plane-wave PAW DFT in VASP 6.6.1, as the difference of total energies with and without a core hole, corrected on a surface for the hole's periodic images. Each functional takes the same structure, which r²SCAN+rVV10 in our DFT code relaxed, mostly from a learned potential's proposal. Each element's binding energies are tied to one measured line, so the functionals' agreement on their size shows little, and it's their changes between members that test them. The runs have a frozen core, and on our test molecules r²SCAN's 2p shifts of Al, Si, P and S were on average 6 to 7% larger than all-electron PySCF's, by up to 0.6 eV, and some metals' were off by as large a share or more. A small shift whose initial- and final-state parts nearly cancel can be off by a larger one. A member with unlike atoms of an element gives the sort that its note names. Unless the quantity names an element, that atom can be of another element from one member to the next, as the one that binds comes first. Outside metals each face has its own zero, its vacuum level, so a change of binding energy between faces includes that of their potentials, and spectra wouldn't show it as it stands. Members can differ in their site and coverage, and their own records have the known errors."], "members": [{"member": "bare Al(111)", "note": "1s of C in C3H9Si, bonded to 3 H and Si; its sort is unchecked against measurements", "r²SCAN": 283.99, "RPBE": 284.02, "PBEsol": 284.03}, {"member": "bare Co(0001)", "note": "1s of C in C3H9Si, bonded to 3 H and Si; its sort is unchecked against measurements", "r²SCAN": 283.41, "RPBE": 283.46, "PBEsol": 283.42}, {"member": "bare Cu(111)", "note": "1s of C in C3H9Si, bonded to 3 H and Si; its sort is unchecked against measurements", "r²SCAN": 283.56, "RPBE": 283.63, "PBEsol": 283.57}, {"member": "bare Ir(111)", "note": "1s of C in C3H9Si, bonded to 3 H and Si; its sort is unchecked against measurements", "r²SCAN": 282.86, "RPBE": 282.95, "PBEsol": 282.89}, {"member": "bare Mo(110)", "note": "1s of C in C3H9Si, bonded to 3 H and Si, and to Mo of the surface; its sort is unchecked against measurements", "r²SCAN": 283.92, "RPBE": 283.95, "PBEsol": 283.96}, {"member": "bare Pt(111)", "note": "1s of C in C3H9Si, bonded to 3 H and Si; its own record has a doubt; its sort is unchecked against measurements", "r²SCAN": 282.88, "RPBE": 282.98, "PBEsol": 282.89}, {"member": "bare Ta(110)", "note": "1s of C in C3H9Si, bonded to 3 H and Si, and to Ta of the surface; its sort is unchecked against measurements", "r²SCAN": 283.89, "RPBE": 283.94, "PBEsol": 283.96}], "agreement": {"margin": 0.1, "all methods": {"on_each_member's_sign": {"agree": 7, "disagree": 0}, "on_each_pair's_order": {"agree": 17, "disagree": 0, "too_close_to_tell": 4}}, "RPBE against r²SCAN": {"on_each_member's_sign": {"agree": 7, "disagree": 0}, "on_each_pair's_order": {"agree": 17, "disagree": 0, "too_close_to_tell": 4}, "mean_difference": 0.06, "mean_absolute_difference_as_percent_of_the_mean_size": 0.0, "mean_absolute_difference_in_changes_between_members_as_percent_of_their_mean_size": 5.9}, "PBEsol against r²SCAN": {"on_each_member's_sign": {"agree": 7, "disagree": 0}, "on_each_pair's_order": {"agree": 17, "disagree": 0, "too_close_to_tell": 4}, "mean_difference": 0.03, "mean_absolute_difference_as_percent_of_the_mean_size": 0.0, "mean_absolute_difference_in_changes_between_members_as_percent_of_their_mean_size": 4.5}}}, {"quantity": "shift from the substrate's own line, of a surface atom that the species has changed, in eV", "methods_and_checks": ["Plane-wave PAW DFT in VASP 6.6.1, as the difference of total energies with and without a core hole, corrected on a surface for the hole's periodic images. Each functional takes the same structure, which r²SCAN+rVV10 in our DFT code relaxed, mostly from a learned potential's proposal. Each element's binding energies are tied to one measured line, so the functionals' agreement on their size shows little, and it's their changes between members that test them. The runs have a frozen core, and on our test molecules r²SCAN's 2p shifts of Al, Si, P and S were on average 6 to 7% larger than all-electron PySCF's, by up to 0.6 eV, and some metals' were off by as large a share or more. A small shift whose initial- and final-state parts nearly cancel can be off by a larger one. A member with unlike atoms of an element gives the sort that its note names. Unless the quantity names an element, that atom can be of another element from one member to the next, as the one that binds comes first. Outside metals each face has its own zero, its vacuum level, so a change of binding energy between faces includes that of their potentials, and spectra wouldn't show it as it stands. Members can differ in their site and coverage, and their own records have the known errors."], "members": [{"member": "bare Al(111)", "note": "2p3/2 of surface Al bonded to 7 Al, and to Si of the species; its sort is unchecked against measurements", "r²SCAN": -0.08, "RPBE": -0.01, "PBEsol": -0.01}, {"member": "bare Co(0001)", "note": "2p3/2 of surface Co bonded to 9 Co, and to Si of the species; its own record has a doubt; its sort is unchecked against measurements", "r²SCAN": -0.07, "RPBE": -0.12, "PBEsol": -0.13}, {"member": "bare Cu(111)", "note": "2p3/2 of surface Cu bonded to 9 Cu, and to Si of the species; its sort is unchecked against measurements", "r²SCAN": -0.08, "RPBE": -0.08, "PBEsol": -0.08}, {"member": "bare Ir(111)", "note": "4f7/2 of surface Ir bonded to 9 Ir, and to Si of the species; its sort is unchecked against measurements", "r²SCAN": -0.48, "RPBE": -0.47, "PBEsol": -0.48}, {"member": "bare Mo(110)", "note": "3d5/2 of surface Mo bonded to H and 10 Mo, and to C and Si of the species; its sort is unchecked against measurements", "r²SCAN": -0.07, "RPBE": -0.09, "PBEsol": -0.08}, {"member": "bare Pt(111)", "note": "4f7/2 of surface Pt bonded to 9 Pt, and to Si of the species; its own record has a doubt; its sort is unchecked against measurements", "r²SCAN": 0.33, "RPBE": 0.26, "PBEsol": 0.21}, {"member": "bare Ta(110)", "note": "4f7/2 of surface Ta bonded to 2 H and 10 Ta, and to C and Si of the species; its sort is unchecked against measurements", "r²SCAN": 0.71, "RPBE": 0.68, "PBEsol": 0.67}], "agreement": {"margin": 0.1, "all methods": {"on_each_member's_sign": {"agree": 3, "disagree": 0, "too_close_to_tell": 4}, "on_each_pair's_order": {"agree": 15, "disagree": 0, "too_close_to_tell": 6}}, "RPBE against r²SCAN": {"on_each_member's_sign": {"agree": 3, "disagree": 0, "too_close_to_tell": 4}, "on_each_pair's_order": {"agree": 15, "disagree": 0, "too_close_to_tell": 6}, "mean_difference": -0.0129, "mean_absolute_difference_as_percent_of_the_mean_size": 13.7, "mean_absolute_difference_in_changes_between_members_as_percent_of_their_mean_size": 13.0}, "PBEsol against r²SCAN": {"on_each_member's_sign": {"agree": 3, "disagree": 0, "too_close_to_tell": 4}, "on_each_pair's_order": {"agree": 15, "disagree": 0, "too_close_to_tell": 6}, "mean_difference": -0.0229, "mean_absolute_difference_as_percent_of_the_mean_size": 16.5, "mean_absolute_difference_in_changes_between_members_as_percent_of_their_mean_size": 16.6}}}]}